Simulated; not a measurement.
{"material": "A monolayer of CuInP₂Se₆, of CuInP₂S₆'s type, at +1% biaxial strain", "series": ["A monolayer of CuInP₂Se₆: the biaxial strain changes"], "method": "Plane-wave PAW DFT in VASP, with static nuclei and a dipole correction, for a free-standing layer. It's relaxed in r²SCAN+rVV10 at 600 eV and 6×6 k-points, and everything is relaxed again in each of r²SCAN, PBEsol and LDA. The strain is from each method's own relaxed lattice (positive is tensile), and is held. No larger cell was tried, so an antipolar or other form could lie lower. HSE06 gives single points on the r²SCAN+rVV10 structures, at 450 eV and 3×3 k-points. Levels are generalised Kohn–Sham ones, on the mesh and the lines of symmetry, or for HSE06 on its mesh and at the main method's edges and valleys. Spin–orbit coupling is left out unless it's named, and starts with spin were tried in r²SCAN+rVV10. The layer's type of structure is assumed, and it may never have been made in that form. The polar form is tested by shaking it and relaxing it again without symmetry, in one cell. A reversal is the same in every cell, on the polar form's lattice. Its path is a climbing-image elastic band without symmetry, by way of the lowest of several forms that lie midway between the polarities. Any other of those that lies under that band's top gets a band too, and the lowest top, to within 1%, is the barrier. It's tested for a lower way beside it, by its curvatures or, if it's a midway form, by a shake. HSE06's barrier is only the highest of its energies at the summits and wells of r²SCAN+rVV10's path, and not its own saddle's. Real layers switch by nuclei and moving walls, so the barrier gives no coercive field or Curie temperature. The FFT grids are set by hand, so that compared runs share them, and VASP warns wherever one is under its accurate size.", "definitions": "The cell is hexagonal, with 10 atoms. The polar shift is the height of the mobile ion (Cu or Ag) over the middle of the chalcogens' two planes. The potential's step is the electrostatic potential in the vacuum above less that below, and so is positive where the dipole points up. An electron's vacuum level is that much higher below than above. The polarisation is the dipole per area, which is ε₀ times the step. The barrier is the top of the path over the polar form, with that form's lattice held.", "known_errors": ["Against measurements, r²SCAN+rVV10's mean absolute error, as a share of their mean, is 0.4% for lattice constants (16 values; 8% in changes between like cases, with 15 of 16 the right way; mark met); 21% for polar displacements in the types of NbOI₂ and CuInP₂S₆ (8 values, mostly too low; 33% in changes between like cases, with 5 of 5 the right way; mark missed); 5% for the metals' pairing in NbOI₂'s type (3 values, mostly too high; 16% in changes between like cases, with 3 of 3 the right way; mark met); and it's right on whether one cell is polar, antipolar or centred for 17 of 17 compounds (mark met). The marks are our own, and were set beforehand. Nearly all those measurements are of bulk crystals, and some at room temperature. They don't include the lattices of SnS, SnSe, GeS or GeSe, on which the methods differ far more.", "Polarisations and barriers weren't checked against measurements. In an early sample of these monolayers, r²SCAN+rVV10's barriers differ from the RPA's by 4.6% (4 cases, mostly above, and 8% at worst). A barrier depends steeply on the lattice. Repeats with other shakes and four times the search found no lower form, and moved the relaxed barriers by up to 0.2 meV a cell in SnS, GeSe and In₂Se₃, and 2.5 meV (0.9%) in CuInP₂S₆.", "In an early sample, Quantum ESPRESSO differs from VASP by 0.1% (2 cases, mostly below, and 0.8% at worst) in the polarisation, and 3.0% (2 cases, and 47% at worst) in the barrier. Each such percentage is the sum of the differences' sizes over the sum of the values'. A later case can differ by more than the sample's worst.", "Band edges and gaps weren't checked against measurements. These methods' gaps, HSE06's included, are usually under a free layer's quasiparticle gap."], "verdict": {"r²SCAN+rVV10": "The polar form is a local minimum.", "r²SCAN": "The polar form is a local minimum.", "PBEsol": "The polar form is a local minimum.", "LDA": "The polar form is a local minimum.", "methods_agree_on_whether_it_has_a_stable_polar_form": "yes"}, "form_relaxed_from_a_polar_start": {"r²SCAN+rVV10": {"lattice_A": [6.48], "thickness_A": 3.49, "polar_shift_A": 1.304}, "r²SCAN": {"lattice_A": [6.512], "thickness_A": 3.5, "polar_shift_A": 1.341}, "PBEsol": {"lattice_A": [6.43], "thickness_A": 3.47, "polar_shift_A": 1.297}, "LDA": {"lattice_A": [6.366], "thickness_A": 3.43, "polar_shift_A": 1.299}, "r²SCAN+rVV10_bonds_A": ["In: 3 Se at 2.72, 3 Se at 2.87", "Cu: 3 Se at 2.35"], "tension_along_x_and_y_N_per_m": {"r²SCAN+rVV10": [0.82, 0.82], "r²SCAN": [0.77, 0.77], "PBEsol": [0.78, 0.78], "LDA": [0.89, 0.89]}, "polarisation_pC_per_m": {"r²SCAN+rVV10": 3.3, "r²SCAN": 3.4, "PBEsol": 2.79, "LDA": 2.73, "HSE06": 3.31}, "potential's_step_V": {"r²SCAN+rVV10": 0.373, "r²SCAN": 0.384, "PBEsol": 0.315, "LDA": 0.308, "HSE06": 0.374}, "gap_eV": {"r²SCAN+rVV10": 1.336, "r²SCAN": 1.315, "PBEsol": 0.961, "PBEsol with spin–orbit coupling": 0.909, "LDA": 0.94, "HSE06": 1.972}, "valence_and_conduction_edges_against_the_vacuum_above_eV": {"r²SCAN+rVV10": [-5.679, -4.343], "r²SCAN": [-5.698, -4.382], "PBEsol": [-5.452, -4.491], "PBEsol with spin–orbit coupling": [-5.393, -4.484], "LDA": [-5.612, -4.671], "HSE06": [-6.115, -4.143]}, "their_places": {"r²SCAN+rVV10": ["Γ", "Γ"], "PBEsol with spin–orbit coupling": ["Γ", "Γ"], "HSE06": ["K", "Γ"]}}, "other_forms'_energies_on_that_lattice_meV_per_cell": {"with no polar shift": {"r²SCAN+rVV10": 144.55, "r²SCAN": 195.37, "PBEsol": 82.76, "LDA": 70.3, "HSE06": 134.15}, "with the mobile ion in the middle plane, moved towards the other metal": {"r²SCAN+rVV10": 106.47, "r²SCAN": 137.52, "PBEsol": 60.36, "LDA": 68.0}, "with the mobile ion in the middle plane, moved towards the phosphorus": {"r²SCAN+rVV10": 136.56, "r²SCAN": 176.47, "PBEsol": "relaxes to no shift", "LDA": "relaxes to no shift"}}, "reversal_with_the_lattice_held": {"barrier_meV_per_cell": {"r²SCAN+rVV10": 136.56, "r²SCAN": 176.47, "PBEsol": 83.18, "LDA": 72.83, "HSE06": 137.44}, "methods_agree_that_the_top_is_above_the_polar_form": "yes", "route": {"r²SCAN+rVV10": "By the form with the mobile ion in the middle plane, moved towards the phosphorus, which is its top to within 0.5 meV. A band started by way of the form with the mobile ion in the middle plane, moved towards the other metal, or of any lower one that a shake of it led to, has its top at 140.7 meV.", "r²SCAN": "By the form with the mobile ion in the middle plane, moved towards the phosphorus, which is its top to within 0.5 meV. A band started by way of the form with the mobile ion in the middle plane, moved towards the other metal, or of any lower one that a shake of it led to, has its top at 181.5 meV.", "PBEsol": "By the form with no polar shift, which is its top to within 0.5 meV. A band started by way of the form with the mobile ion in the middle plane, moved towards the other metal, or of any lower one that a shake of it led to, has its top at 94.0 meV.", "LDA": "By the form with no polar shift, with a top on each side of that. A band started by way of the form with the mobile ion in the middle plane, moved towards the other metal, or of any lower one that a shake of it led to, has its top at 98.3 meV."}, "r²SCAN+rVV10_path": {"note": "The second half is the first one's image.", "distance_over_all_atoms_A": [0.0, 0.24, 0.48, 0.73, 1.01, 1.25, 1.51], "energy_meV_per_cell": [0.0, 17.4, 55.0, 93.1, 123.6, 136.2, 136.6], "polar_shift_A": [1.3, 1.08, 0.86, 0.64, 0.39, 0.19, 0.0], "potential's_step_V": [0.37, 0.35, 0.31, 0.24, 0.15, 0.07, 0.0], "bonds_at_the_top_A": ["Cu: 2 Se at 2.49, 2 Se at 2.66, 2 Se at 3.06", "In: 2 Se at 2.76, 2 Se at 2.80, 2 Se at 2.83"], "largest_force_left_at_the_top_eV_per_A": 0.004}}, "r²SCAN+rVV10_structure_relaxed_from_a_polar_start": {"cell_A": [[5.6116, -3.2399, 0.0], [5.6116, 3.2399, 0.0], [0.0, 0.0, 18.0]], "fractional_positions": {"Cu": "0.3333 0.3333 0.5724", "In": "0.6667 0.6667 0.4856", "P": "0.0000 0.0000 0.5598; 0.0000 0.0000 0.4350", "Se": "0.9740 0.3398 0.5968; 0.6663 0.3151 0.4030; 0.6861 0.9740 0.5968; 0.0186 0.6663 0.4030; 0.3398 0.6861 0.5968; 0.3151 0.0186 0.4030"}}, "run_times": ["r²SCAN+rVV10 relaxation in VASP, 5 runs (10 atoms): 272 to 1,944 s each on 32 vCPUs (AMD EPYC).", "r²SCAN+rVV10 relaxation in VASP, 7 runs (10 atoms): 495 to 1,936 s each on 16 vCPUs (AMD EPYC, Intel Xeon).", "r²SCAN+rVV10 single point and bands in VASP (10 atoms): 447 s on 32 vCPUs (AMD EPYC).", "r²SCAN+rVV10 elastic band in VASP, 6 runs (10 atoms): 1,832 to 2,531 s each on 32 vCPUs (AMD EPYC, Intel Xeon).", "r²SCAN relaxation in VASP, 6 runs (10 atoms): 562 to 1,930 s each on 16 vCPUs (AMD EPYC).", "r²SCAN single point and bands in VASP (10 atoms): 265 s on 32 vCPUs (AMD EPYC).", "r²SCAN relaxation in VASP, 3 runs (10 atoms): 712 to 1,432 s each on 32 vCPUs (AMD EPYC).", "r²SCAN elastic band in VASP, 6 runs (10 atoms): 1,074 to 2,584 s each on 32 vCPUs (AMD EPYC, Intel Xeon).", "PBEsol relaxation in VASP, 3 runs (10 atoms): 373 to 614 s each on 8 vCPUs (AMD EPYC, Intel Xeon).", "PBEsol single point and bands in VASP (10 atoms): 196 s on 16 vCPUs (AMD EPYC).", "PBEsol single point and bands with spin–orbit coupling in VASP (10 atoms): 612 s on 32 vCPUs (AMD EPYC).", "PBEsol relaxation in VASP, 5 runs (10 atoms): 650 to 1,119 s each on 16 vCPUs (AMD EPYC, Intel Xeon).", "PBEsol elastic band in VASP, 3 runs (10 atoms): 1,896 to 2,746 s each on 32 vCPUs (AMD EPYC, Intel Xeon).", "LDA relaxation in VASP, 3 runs (10 atoms): 329 to 602 s each on 8 vCPUs (AMD EPYC, Intel Xeon).", "LDA single point and bands in VASP (10 atoms): 198 s on 16 vCPUs (AMD EPYC).", "LDA relaxation in VASP, 6 runs (10 atoms): 548 to 1,297 s each on 16 vCPUs (AMD EPYC, Intel Xeon).", "LDA elastic band in VASP, 4 runs (10 atoms): 1,558 to 2,821 s each on 32 vCPUs (AMD EPYC, Intel Xeon).", "HSE06 single point in VASP, 3 runs (10 atoms): 271 to 420 s each on 32 vCPUs (AMD EPYC, Intel Xeon).", "r²SCAN+rVV10 single points with spin in VASP, 2 runs (10 atoms): 391 to 766 s each on 16 vCPUs (AMD EPYC)."]}